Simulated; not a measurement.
{"step": "cod* → cyclo[CCH2CH2CHCHCH2CH2CH]* + H*", "abbreviations": {"cod": "1,5-cyclooctadiene, C8H12"}, "face": "IrSi(011)", "about": "Part of a network of reactions for the thermal atomic layer deposition of IrSi on itself. The slab was cut from the crystal at rev-vdW-DF2's lattice (a = 5.556, b = 3.295, c = 6.265 Å), and is 7.4 Å thick, with its lowest 50% of atoms held and Si outermost. In rev-vdW-DF2 it had the lowest surface energy, by only 1 to 3%, of 38 endings of 9 low-index faces that aren't polar, each in its smallest cell, at chemical potentials midway between those of the film's equilibria with its two neighbouring solids. In rev-vdW-DF2's tests of this slab with Cl, CO and an adatom, a finer k-mesh than the energies' moved an energy of adsorption by up to 0.03 eV (1.6%), and more held layers by 0.07 eV (4.1%), where the percentages are of those energies' mean size.", "method": "Plane-wave PAW DFT in our DFT code. rev-vdW-DF2 made the structures and vibrations, from starts that learned potentials proposed, and r²SCAN+rVV10, optB88-vdW and RPBE are single points on those structures. optB88-vdW is close kin to rev-vdW-DF2, so their agreement shows little, and RPBE has no dispersion, so it binds large fragments too weakly. A star marks what is adsorbed. Each fragment is alone in its cell on a clean face, where a film that grows is crowded and rough. Energies are electronic, with no zero-point energy unless they say so. The slab is Ir48Si48, with its lowest 48 atoms held, in a cell of 1.57 nm² by 25 Å, with a dipole correction. Its k-mesh is 2×2 shifted for structures and 2×2 shifted for energies, which are extrapolated from a Gaussian smearing of 0.2 eV. Each energy had a search for lower electronic states. rev-vdW-DF2's also tested for a magnet, and the other methods have spin only where it found one. Wavenumbers are with the slab held still, so by the reduced mass the stretch of a bond to one of its atoms is too low, by up to about half where that atom is much the lighter. Reactants and products are each at their lowest found, and apart, from runs that aren't among those timed here. Free molecules and solids were relaxed in rev-vdW-DF2 too, in cells and meshes of their own, and each method has one cutoff for them and the slab. Atoms count as bonded within 1.22 times the sum of their covalent radii plus 0.1 Å, and hollows of different stacking aren't told apart.", "search": "The learned potential PET-MAD began 18 scans and 40 guesses with the bonds half made, and refined the lowest, which it also tried at 24 other places. Another learned potential climbed from 32 copies of the lowest tops. DFT tried 1 of the lowest paths, and a lower one may exist. Moves between sites and conformers are taken to be faster than the step. One calculator jumped between all these structures, which is the likely cause of any warning on its trajectory's energy.", "known_errors": ["Against 15 barriers of small molecules on Ru, Rh, Ir and NiAl, derived from measurements (three are those of functionals that match molecular beams, one of them RPBE), the mean absolute error was 0.41 eV (46% of the mean size) in rev-vdW-DF2, 0.50 (55%) in r²SCAN+rVV10, 0.35 (39%) in optB88-vdW and 0.16 (18%) in RPBE. On average rev-vdW-DF2 put the 7 from the gas 0.56 eV (77%) too low, the 5 splittings on the surface 0.29 eV (31%) too low and the 3 recombinations 0.28 eV (22%) too high. In rev-vdW-DF2, 29 differences between them of over 0.2 eV (0.87 on average) were 58% off, and 86% had the right sign. So rev-vdW-DF2 missed our pass mark (0.2 eV and 25%, with differences under 50% off and 85% right in sign). RPBE met it. Trends between faces are barely tested. No measured case had a halogen, a precursor or a large ligand, or was on Mo or a silicide.", "A random 162 steps were searched again on PET-MAD alone, about three times as hard and from another seed. In rev-vdW-DF2 its top was over 0.1 eV lower (about 14% of a typical barrier) in 24, and that much higher in 11. Only 10 of the lower ones were converged saddles that lead to the products, and those were at most 0.5 eV lower.", "As a test of the program alone, VASP made r²SCAN+rVV10 single points on the same structures for 1099 steps of smaller fragments without spin. Its barriers differed from our DFT code's by a mean 0.004 eV (0.6% of their mean size), and by at most 0.03."], "outcome": "The top is a saddle that was converged on DFT's forces, with a negative curvature along its mode. DFT relaxations from its two sides gave the structures before and after it. Those could stop at 0.05 eV/Å, so either may be a shelf and no true minimum.", "top_above_the_reactants_eV": {"rev-vdW-DF2": 0.99, "r²SCAN+rVV10": 1.02, "optB88-vdW": 1.04, "RPBE": 1.08, "range": "0.09 eV, 9% of their mean size (0.05 eV without RPBE)"}, "top_above_the_free_molecule_eV": {"rev-vdW-DF2": -0.88, "r²SCAN+rVV10": -1.34, "optB88-vdW": -0.63, "RPBE": 1.06, "range": "2.40 eV, 246% of their mean size (0.71 eV without RPBE)", "signs": "differ, but only by RPBE's"}, "reaction_energy_eV": {"rev-vdW-DF2": 0.44, "r²SCAN+rVV10": 0.32, "optB88-vdW": 0.53, "RPBE": 0.48, "range": "0.21 eV, 47% of their mean size (0.21 eV without RPBE)", "signs": "agree"}, "rates": {"about": "By transition-state theory, at kT/h over the highest in free energy of the top and the two sides, with no tunnelling, diffusion or count of equivalent paths. Where two fragments meet, a constant is per site, and is to be multiplied by both coverages. The adsorbate's atoms vibrate harmonically on a rigid slab, with imaginary modes and those under 50 cm⁻¹ raised to that, which understates the entropy of what is loosely bound.", "°C": [200, 300, 400], "forward": {"rev-vdW-DF2_zero_point_change_to_the_top_eV": -0.17, "rev-vdW-DF2_prefactor_over_the_top_at_300_°C_per_s": "8.6e+12", "log10_rate_constant_per_s": {"rev-vdW-DF2": [4.1, 5.7, 6.8], "r²SCAN+rVV10": [3.7, 5.4, 6.6], "optB88-vdW": [3.5, 5.3, 6.5], "RPBE": [3.1, 4.9, 6.2], "range": [1.0, 0.8, 0.6], "range_without_RPBE": [0.6, 0.4, 0.3]}}, "backward": {"rev-vdW-DF2_zero_point_change_to_the_top_eV": -0.04, "rev-vdW-DF2_prefactor_over_the_top_at_300_°C_per_s": "7.3e+12", "log10_rate_constant_per_s": {"rev-vdW-DF2": [7.3, 8.3, 9.0], "r²SCAN+rVV10": [5.7, 7.0, 7.9], "optB88-vdW": [7.8, 8.7, 9.3], "RPBE": [6.8, 7.9, 8.7], "range": [2.1, 1.7, 1.4], "range_without_RPBE": [2.1, 1.7, 1.4]}}, "from_the_gas": {"about": "Of an ideal gas that is trapped at every collision, and then either leaves or takes this step, on 15 sites a nm².", "collisions_per_site_and_s_at_10_Pa": [7800.0, 7100.0, 6500.0], "log10_chance_per_collision": {"rev-vdW-DF2": [0.0, 0.0, -0.1], "r²SCAN+rVV10": [0.0, 0.0, 0.0], "optB88-vdW": [0.0, -0.4, -1.2], "RPBE": [-16.9, -15.0, -13.7], "range": [16.9, 15.0, 13.7], "range_without_RPBE": [0.0, 0.4, 1.2]}}}, "in_rev-vdW-DF2": {"apart": {"cod*": "C to 1 Ir (×2); C to 1 Si (×2)", "cyclo[CCH2CH2CHCHCH2CH2CH]*": "C to 1 Ir (×2); C to 1 Si (×2)", "H*": "H to 1 Ir"}, "along_the_path": {"before": {"eV_against_the_top_on_the_structures_mesh": -1.0, "parting_C1–H2_Å": 1.1, "bonded": "C to 1 Ir (×2); C to 1 Si (×2)"}, "top": {"eV_against_the_top_on_the_structures_mesh": 0.0, "parting_C1–H2_Å": 1.94, "bonded": "C to 1 Ir (×2); H to 1 Ir; C to 1 Si (×2)"}, "after": {"eV_against_the_top_on_the_structures_mesh": -0.05, "parting_C1–H2_Å": 2.46, "bonded": "C to 1 Ir (×2); H to 1 Ir; C to 1 Si (×2)"}}, "at_the_top": {"bonds_to_the_slab_Å": {"C1–Ir(s)": [2.01], "H2–Ir(s)": [1.66], "C3–Si(s)": [1.89], "C11–Ir(s)": [2.27], "C13–Si(s)": [1.88]}, "own_bonds_Å": {"C1–C3": 1.52, "C3–C5": 1.53, "C5–C8": 1.54, "C8–C11": 1.53, "C11–C13": 1.53, "C13–C15": 1.53, "C1–C18": 1.5, "C15–C18": 1.57}, "bader_charge_e": -1.31, "bader_charges_e": {"C1": -0.12, "C3": -0.62, "C5": 0.05, "C8": 0.03, "C11": -0.11, "C13": -0.63, "C15": 0.04, "C18": 0.03}, "work_function_eV": {"clean": 4.95, "with_it": 4.29}, "d_band_centre_of_the_bonded_atoms_when_clean_eV": -2.12, "largest_move_of_a_slab_atom_Å": 0.32, "wavenumbers_cm-1": "391i 101 134 159 206 230 272 299 320 346 392 446 476 507 602 610 642 679 726 796 803 823 837 895 943 971 986 998 1021 1060 1079 1104 1120 1144 1175 1200 1216 1226 1252 1270 1285 1314 1317 1343 1407 1416 1425 1456 1825 2869 2915 2925 2929 2940 2942 2944 2961 2963 2969 2987", "structure_Å": "C1 0.00 0.00 1.26; H2 -1.86 0.53 1.19; C3 -0.27 -1.41 1.76; H4 -1.35 -1.50 2.00; C5 0.56 -1.96 2.92; H6 0.06 -2.88 3.27; H7 0.54 -1.27 3.78; C8 2.01 -2.34 2.55; H9 2.60 -2.37 3.49; H10 2.02 -3.37 2.16; C11 2.81 -1.46 1.58; H12 3.83 -1.86 1.55; C13 2.89 0.05 1.85; H14 3.91 0.30 2.18; C15 1.91 0.76 2.78; H16 2.33 1.76 2.99; H17 1.86 0.23 3.74; C18 0.44 1.03 2.26; H19 -0.23 1.02 3.13; H20 0.41 2.03 1.80; Ir(s) 0.39 0.15 -0.70; Ir(s) -2.21 1.19 -0.29; Si(s) 0.06 -2.22 0.08; Ir(s) 2.38 -1.90 -0.60; Si(s) 2.72 0.55 0.04"}}, "notes": ["No barrier was sought between the gas and its adsorbed state."], "run_times": ["a search for a fragment's poses with the learned potential PET-MAD (116 atoms): 792 s on 16 vCPUs (AMD EPYC).", "a search for a step's saddles with the learned potential PET-MAD (116 atoms): 1,195 s on 16 vCPUs (AMD EPYC).", "rev-vdW-DF2 search for a saddle and its ends in our DFT code, with the learned potential PET-MAD choosing the steps (116 atoms): 478 s on 16 vCPUs (AMD EPYC).", "rev-vdW-DF2 relaxation of a slab in our DFT code (96 atoms): 55 s on 16 vCPUs (AMD EPYC).", "rev-vdW-DF2 single point on a slab in our DFT code, with a search for lower electronic states, 3 runs (96 to 116 atoms): 29 to 380 s each on 16 vCPUs (AMD EPYC, Intel Xeon).", "r²SCAN+rVV10 single point on a slab in our DFT code, with a search for lower electronic states, 2 runs (96 to 116 atoms): 116 to 641 s each on 16 vCPUs (AMD EPYC, Intel Xeon).", "optB88-vdW single point on a slab in our DFT code, with a search for lower electronic states, 2 runs (96 to 116 atoms): 31 to 245 s each on 16 vCPUs (AMD EPYC, Intel Xeon).", "RPBE single point on a slab in our DFT code, with a search for lower electronic states, 2 runs (96 to 116 atoms): 21 to 59 s each on 16 vCPUs (AMD EPYC, Intel Xeon).", "searches for saddles and their ends with a learned potential, and not DFT (116 atoms): 15 s on one shared H100.", "rev-vdW-DF2 force constants of an adsorbate by finite differences in our DFT code, 4 runs (116 atoms): 912 to 1,723 s each on 16 vCPUs (AMD EPYC, Intel Xeon)."]}